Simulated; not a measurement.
{"formula": "C14H18Co2N2O14", "space_group": "P-1", "property": "magnetic ground state among collinear orders", "method": {"name": "r²SCAN+U+rVV10 (U = 2.3 eV on Co)", "program": "dft", "known_error": "On oxides and halides with a U in our tests, it told rightly whether a magnet has a net moment or is an antiferromagnet in 158 of 184, missed measured ordered moments by 0.3 μB on average, and gave an order to 10 of 11 that really have none. Its competing phases and elements may have used any of our builds. Put on one zero, their energies agreed within 0.13 meV per atom in nine of ten, but about one magnetic run in fifty ended in another state."}, "notes": ["The moments are spins alone, and a site's is that within a sphere whose radius is about 0.4 of its atom's shortest bond.", "In our tests on oxides, the gap in r²SCAN with a U missed measured ones by 0.5 eV on average, and was about as often too wide as too narrow."], "caution": "Some of these results are doubtful; see the notes after them.", "values": {"magnetic_order": "antiferromagnetic", "kind_of_order_is_decided_in_this_method": true, "net_moment_μB_per_formula_unit": 0.0, "site_moments_μB": {"Co": [2.61, -2.61]}, "list_of_orders": [{"order": "spins opposed in none of the Co–Co pairs at 5.00 Å, all at 5.14 Å and none at 6.61 Å", "energy_meV_per_magnetic_atom": -0.9}, {"order": "the ground state's order (spins opposed in all of the Co–Co pairs at 5.00 Å, all at 5.14 Å and all at 6.61 Å)", "energy_meV_per_magnetic_atom": -0.9}, {"order": "spins opposed in none of the Co–Co pairs at 5.00 Å, all at 5.14 Å and all at 6.61 Å", "energy_meV_per_magnetic_atom": -0.7}, {"order": "spins opposed in none of the Co–Co pairs at 5.00 Å, none at 5.14 Å and all at 6.61 Å", "energy_meV_per_magnetic_atom": -0.7}, {"order": "parallel spins", "energy_meV_per_magnetic_atom": 0}]}, "structure": {"cell": {"a": 7.206, "b": 7.978, "c": 9.253, "alpha": 97.55, "beta": 102.08, "gamma": 115.59}, "sites": [["N", "2i", 0.172, 0.0648, 0.4412], ["H", "2i", 0.0002, 0.1914, 0.7257], ["H", "2i", 0.1883, 0.0243, 0.8906], ["H", "2i", 0.2214, 0.6876, 0.5294], ["H", "2i", 0.3132, 0.3119, 0.6179], ["H", "2i", 0.3142, 0.5904, 0.4192], ["H", "2i", 0.3358, 0.4942, 0.987], ["H", "2i", 0.3807, 0.844, 0.3376], ["H", "2i", 0.4187, 0.1695, 0.9969], ["H", "2i", 0.5072, 0.9177, 0.2154], ["Co", "2i", 0.3972, 0.1773, 0.3228], ["C", "2i", -0.0002, 0.893, 0.3761], ["C", "2i", 0.0886, 0.4176, 0.0986], ["C", "2i", 0.1024, 0.5804, 0.895], ["C", "2i", 0.1728, 0.1725, 0.5651], ["C", "2i", 0.1893, 0.4978, 0.9939], ["C", "2i", 0.187, 0.3238, 0.1954], ["C", "2i", 0.2092, 0.6605, 0.7796], ["O", "2i", 0.0967, 0.6689, 0.6608], ["O", "2i", 0.1228, 0.1468, 0.1511], ["O", "2i", 0.3339, 0.1081, 0.8899], ["O", "2i", 0.3472, 0.4254, 0.3135], ["O", "2i", 0.338, 0.7142, 0.479], ["O", "2i", 0.4096, 0.7106, 0.8106], ["O", "2i", 0.3965, 0.9205, 0.262]], "relaxed_in": "r²SCAN+U+rVV10 (U = 2.3 eV on Co)", "starting_structure": "a measured one from the Crystallography Open Database"}, "ground_state": {"method": "r²SCAN+U+rVV10", "program": "dft", "energy_above_hull_meV_per_atom": 139}, "notes_on_the_results": {"notes": ["By their coarse meshes of k-points, the list's energies can be several meV off.", "The lowest orders that were compared lie within 1 meV per magnetic atom of each other, so in this method the crystal would order only below about 10 K, if at all, unless other pairs of spins couple more strongly.", "Spins are opposed in all of the Co–Co pairs at 5.00 Å and in all at 5.14 Å. The spins form alternating (001) layers, 3.1 to 5.7 Å apart.", "This is the lowest state found from 17 collinear starts. The list's distances and energies, per Co, are from rougher runs with fewer k-points, on the structure relaxed from parallel spins. With the full k-points, and relaxed only where that promised a gain, this state lies 0.9 meV per Co below parallel spins. Relaxing this order promised next to no gain, so its structure is the one to which the parallel start relaxed. The list leaves out further states, from −0.7 up.", "The electrons with a U may settle in several states, and this is the lowest that a search found in this cell."]}}